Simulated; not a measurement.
{"formula": "RbCe(SO4)2·H2O", "space_group": "P2_1/c", "property": "magnetic ordering temperature, exchange couplings and magnons", "method": {"name": "r²SCAN+U (U = 1 eV on Ce) fit to collinear orders' energies, with a classical Monte Carlo", "program": "The DFT code and UppASD 6.0.2", "known_error": "Our tests had too few crystals with such spins to give its error."}, "notes": ["These values belong to the calculated collinear order, which may well not be the real one, and another order would have others.", "The couplings are from the energies of collinear orders, with the relaxed crystal held. 14 runs were made, in cells of up to 120 atoms. The k-meshes have 8 to 16 points.", "The remaining notes are on the crystal's structure and ground state.", "In our tests on UO₂, CeO₂ and CeF₃, the gap in r²SCAN+U was about 1 to 3 eV too narrow (against the measured gaps in Chen and Kaltsoyannis, J. Phys. Chem. C 126, 11426, 2022; Lukens et al., Chemical Science, 2023; and Itoh et al., Journal of Luminescence, 2009).", "r²SCAN+U can choose the wrong magnetic order, or give one to a crystal that really has none."], "caution": "The crystal's structure or ground state is in some doubt; see the notes after the results.", "values": {"curie_temperature_K": null}, "structure": {"cell": {"a": 10.279, "b": 8.631, "c": 10.451, "beta": 118.59}, "sites": [["Rb", "4e", 0.2154, 0.1853, 0.189], ["Ce", "4e", 0.2658, 0.6595, 0.0343], ["H", "4e", 0.2761, 0.5178, 0.4232], ["H", "4e", 0.4023, 0.4951, 0.5825], ["S", "4e", 0.0516, 0.6318, 0.1769], ["S", "4e", 0.4792, 0.6862, 0.8905], ["O", "4e", 0.0546, 0.7447, 0.0709], ["O", "4e", 0.0692, 0.7112, 0.3089], ["O", "4e", 0.0918, 0.0496, 0.3897], ["O", "4e", 0.1779, 0.5239, 0.2141], ["O", "4e", 0.3051, 0.5415, 0.5248], ["O", "4e", 0.3317, 0.6107, 0.8305], ["O", "4e", 0.4084, 0.0795, 0.6086], ["O", "4e", 0.4684, 0.68, 0.2963], ["O", "4e", 0.4807, 0.2389, 0.4609]], "relaxed_in": "r²SCAN+U (U = 1 eV on Ce)", "starting_structure": "a measured one from the Crystallography Open Database"}, "ground_state": {"method": "r²SCAN+U", "program": "dft", "energy_above_hull_meV_per_atom": 0, "magnetic_order": "ferromagnetic", "kind_of_order_is_decided_in_this_method": false}, "notes_on_the_results": {"notes": ["Because of the f moments of Ce, none of the figures below is given as a value.", "They are fitted to E = −Σ J e·e over pairs of unit vectors, so a positive J favours parallel spins. There are 7 couplings, out to 7.8 Å, which take in those of longer bonds. Of the couplings, 1 is too small to tell from none, and taken as none. The fit misses the energies by 0.00 meV per spin, where those energies span 0.02 meV per spin. The spins are Ce 1.0 μB, by the orders' net moments. Spin–orbit coupling is left out, and the functional describes the f moments of Ce badly, so what follows may be far from the truth.", "No coupling reaches 0.01 meV, so its spins are as good as free, and there are no values.", "The remaining notes are on the crystal's structure and ground state.", "The magnetic order is undecided, since the lowest states are too close to rank with confidence."]}, "run_times": {"this_property": ["r²SCAN+U single point, 14 runs (spin-polarised): from 1.9 min (60 atoms, 16 k-points) to 8.1 min (120 atoms, 8 k-points) on 16 vCPUs (AMD EPYC), summing to 82 min."]}}